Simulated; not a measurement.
{"formula": "Nb5Ge3B", "space_group": "P6_3/mcm", "property": "optical response and colour of a metal", "method": {"name": "r²SCAN", "program": "dft", "known_error": "In our tests on 21 metals, its reflectance near 633 nm missed the measured one by 4 percentage points in the median, but by 19 to 28 in copper, TiN and AuAl₂, and in an earlier test by 38 in VN."}, "notes": ["The spectrum is that of independent particles, without local fields or spin–orbit coupling. The free electrons' damping isn't calculated, but taken as 0.1 eV. The transitions between bands are smeared by 0.1 eV, and their lifetimes, which would smooth peaks and dips, are left out.", "A reflectance is a flat surface's at normal incidence, and the colour is that of its mirror reflection in daylight. They and ε are means over polarisations. The film is free-standing and has that mean ε, and the sunlight is AM1.5G. The sphere is far smaller than the wavelength, and a value for a range is a mean over photon energy.", "The lowest plasmon is taken as the first energy at which ε₁ rises through zero with an ε₂ under 2, or under 5 if that zero is sharp. The strongest peak of energy loss can lie far higher. Over 8 eV ε₁ often grazes zero, so the plasmon can be many eV wide, and another zero could have counted. Its energy hasn't been tested against measurement."], "structure": {"cell": {"a": 7.743, "c": 5.325}, "sites": [["Nb", "4d", "1/3", "2/3", 0], ["Nb", "6g", 0.2442, 0, 0.25], ["Ge", "6g", 0.5993, 0, 0.25], ["B", "2b", 0, 0, 0]], "relaxed_in": "r²SCAN", "starting_structure": "a calculated one from the Materials Project"}, "values": {"unscreened_plasma_energy_of_free_electrons_eV": 3.53, "least_unscreened_plasma_energy_over_polarisations_eV": 3.3, "polarisation_of_plasmon_and_onset": "along c", "lowest_plasmon_eV": 21.08, "interband_onset_eV": null, "reflectance_percent": {"450 nm": 48, "550 nm": 52, "633 nm": 55, "650 nm": 55}, "permittivity_at_633_nm": {"ε1": 0.75, "ε2": 22}, "interband_ε2": {"0.5 eV": 72, "0.75 eV": 60, "1 eV": 43, "1.25 eV": 31, "1.5 eV": 25, "2 eV": 22, "3 eV": 15, "5 eV": 13}, "colour_CIELAB": {"L*": 78, "a*": 1, "b*": 4, "C*": 4}, "sunlight_absorbed_by_an_opaque_piece_percent": 42, "daylight_through_a_10_nm_film_percent": 23, "width_of_hyperbolic_range_eV": 0.0, "absorption_of_a_small_sphere_in_water_um2_per_um3": {"400 to 700 nm": 14, "700 to 1350 nm": 4.8}, "mean_interband_ε2_from_800_to_2500_nm": 44}, "ground_state": {"method": "r²SCAN", "program": "dft", "energy_above_hull_meV_per_atom": 0, "magnetic_order": "none"}, "notes_on_the_results": {"notes": ["The free electrons' plasma energy is 3.53 eV (3.3 across c and 3.9 along c). The plasmon is given for light polarised along c, where the crystal conducts best. That polarisation's ε₁ first rises through zero at 2.31 eV, but with an ε₂ of 19 that is too damped to count as a plasmon. The lowest zero that is sharp, or has little loss, is the plasmon at 21.08 eV.", "For light polarised along c, the ε₂ of the transitions between bands is already over 1 at 0.3 eV, the lowest energy that is looked at, so no onset is given. A clear window, in which it stays under 1 just above the plasmon, is looked for only where the plasmon lies under 5 eV.", "At 633 nm, by axis, ε is 3.2 + 22i across c and −4.1 + 23i along c. Depending on the polarisation, it reflects 53% across c and 60% along c, a contrast of 7 points.", "The absorption of a small sphere of it in water has no strong, clear peak between 0.5 and 5 eV, but rises to 37 μm² per μm³ by 5 eV. The sphere's plasmon needs ε₁ near −3.5 and a small ε₂.", "From 1.43 eV to 2.30 eV, ε₁ is negative for one polarisation and positive for another, and that is the widest of several such stretches. But to count as hyperbolic it has to be larger in size than ε₂ in both, and no such range is 0.05 eV wide. Within that stretch it comes nearest at 1.63 eV, where ε is 3.9 + 24i across c and −5.3 + 32i along c."]}, "run_times": {"this_property": ["r²SCAN single point with independent-particle optics (18 atoms, 288 k-points, 134 empty bands): 35 min on 4 vCPUs (AMD EPYC)."]}}